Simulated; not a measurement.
{"formula": "Sr2AuSb", "space_group": "Fm-3m", "property": "lattice thermal conductivity", "of": {"temperature_K": 600}, "method": {"name": "the phonons' Boltzmann equation with three-phonon, four-phonon and isotope scattering, and wave-like tunnelling between branches, on forces from r²SCAN+rVV10", "program": "The DFT code, phono3py 4.13 and FourPhonon 1.3, with our own scripts for the force constants", "known_error": "In our tests near 300 K, some in PBEsol, crystals that were too anharmonic for this method or had imaginary modes came out at 0.3 to 4 times the measured value."}, "notes": ["The crystal is taken as perfectly ordered, and any mixing of its elements on one kind of site, as in a solid solution, would usually lower the conductivity, and greatly if their masses differ widely.", "Wavevectors q are in the reciprocal axes of the conventional cell.", "The values leave out spin–orbit coupling.", "The remaining notes are on the crystal's structure and ground state.", "Without spin–orbit coupling, a narrow gap in r²SCAN+rVV10 of a compound of Sb, Te, Hg or Tl can be too wide as well as too narrow.", "With spin–orbit coupling a gap in r²SCAN+rVV10 is usually too narrow, so it needn't be nearer the real one than the gap without."], "caution": "Some of these results are doubtful; see the notes after them.", "structure": {"cell": {"a": 7.834}, "sites": [["Sr", "8c", 0.25, 0.25, 0.25], ["Au", "4a", 0, 0, 0], ["Sb", "4b", 0.5, 0.5, 0.5]], "relaxed_in": "r²SCAN+rVV10", "starting_structure": "a calculated one from the Materials Project"}, "values": {"conductivity_W_per_m_K": null}, "ground_state": {"method": "r²SCAN+rVV10", "program": "dft", "energy_above_hull_meV_per_atom": 16, "magnetic_order": "none"}, "notes_on_the_results": {"notes": ["The conductivity isn't settled, since in displacements as large as thermal motion's at 600 K the cubic forces are 32.2% of the harmonic ones, and we trust force constants of the lattice at rest only up to 30%. The fitted force constants give no imaginary phonon.", "Its phonons' widths are on average 25.4% of their frequencies, counting none as over 100%, where we trust this perturbation theory only up to 8%. Without four-phonon scattering, whose calculated rates are unsure once they are so high, the mean width would be 8.9%. The solution itself came to 0.47 W/(m K), as a mean over directions. That and the figures below may be far off, and count as no values. In our tests, crystals that were too anharmonic mostly came out at 0.4 to 0.9 times their measured conductivities, but CuI at 4 times. The force constants were fitted to the forces in 72 randomly displaced supercells, with Born charges found by perturbation theory with r²SCAN.", "The heat capacity is 1.37 MJ/(m³ K). In displacements as large as classical thermal motion's, the cubic forces are 32% of the harmonic ones. The strongest bonds set that figure, which says little of a loosely held atom. Over all the modes, most of which carry little heat, the phonons' widths are on average 25.4% of their frequencies, and would be 8.9% without four-phonon scattering. Four-phonon collisions make 33% of the scattering of those that carry the heat.", "Half of the heat is carried by phonons below 66 cm⁻¹, and nine tenths below 128, in a spectrum that reaches 155. Half is carried by free paths of over 1.2 nm, in modes that hold 3.1% of the heat capacity. Half is carried by phonons that are faster than 1.6 km/s, and half by those that live longer than 0.75 ps. These medians follow whichever modes still carry the heat, so more scattering can raise them.", "By frequency, in steps of 20 cm⁻¹ from zero, the shares of the heat are 37, 5, 4, 11, 18, 11 and 11%, with 3% above 140. By branch, counted from the lowest at each wavevector, the first 6 carry 17, 18, 7, 3, 3 and 11%, and the other 6 together 40%.", "These are the 8 modes with the largest shares of the heat on this mesh of 3,375 wavevectors, each with its number of equivalent wavevectors, its frequency, speed and lifetime, and their joint share: branch 2 at q = (1/15, 1/15, 1/15), ×8, 10 cm⁻¹, 1.9 km/s, 48 ps, 8.2%; branch 1 at q = (1/15, 1/15, 1/15), ×8, 10 cm⁻¹, 1.9 km/s, 48 ps, 8.2%; branch 3 at q = (1/15, 1/15, 1/15), ×8, 15 cm⁻¹, 2.9 km/s, 11 ps, 4.2%; branch 2 at q = (2/15, 2/15, 0), ×12, 16 cm⁻¹, 1.7 km/s, 18 ps, 2.8%; branch 1 at q = (1/5, 1/15, 1/15), ×24, 16 cm⁻¹, 1.6 km/s, 9.9 ps, 2.5%; branch 2 at q = (1/5, 1/15, 1/15), ×24, 17 cm⁻¹, 1.6 km/s, 9.1 ps, 2.3%; branch 1 at q = (2/15, 0, 0), ×6, 10 cm⁻¹, 1.7 km/s, 22 ps, 1.9%; branch 2 at q = (2/15, 0, 0), ×6, 10 cm⁻¹, 1.7 km/s, 22 ps, 1.9%. The modes nearest Γ also stand for the longer waves that the mesh misses, so their shares, and those of the lowest frequencies, depend on the mesh. The four-phonon rates are sampled at random, so the lifetime and share of a mode that is scattered mostly that way can be far off.", "It would be 40% higher without four-phonon scattering, the same with one isotope of each element, and the same by relaxation times, which treat every collision as resisting the flow. Tunnelling between modes gives 30% of it, or 0.14 W/(m K), which is left out of the shares of the heat above. Our own correction for the longest sound waves, which phono3py's mesh samples poorly, gives 8% of the conductivity. In grains of 100 nm, whose walls scatter every phonon, it is 0.42 W/(m K), or 89% as much. That includes 0.14 W/(m K) of tunnelling, which was calculated again with the walls' scattering added to the modes' widths. Of the heat in those grains, tunnelling aside, half is carried below 80 cm⁻¹ and nine tenths below 130, and the lowest three branches carry 33%. Tunnelling isn't calculated again for the mean values without four-phonon scattering and with one isotope of each element, but is held at 0.14 W/(m K).", "By the fitted force constants, the lowest optical mode at Γ is 46 cm⁻¹, with 60% of its kinetic energy on Au, 20% on Sr and 20% on Sb; and the lowest mode of the waves that double the cell, at L, is 33 cm⁻¹, moving the atoms mostly across the wavevector, with 98% of its kinetic energy on Au. Under 40 cm⁻¹ the fit can be off by tens of cm⁻¹, and can hide a weak instability. A mode can be low because its atoms are heavy, so these shares needn't show which atom is held most loosely.", "At 600 K its phonons are strongly damped. Heat then also shifts their frequencies, which is left out, and can change the value by a third or more.", "A separate calculation of its harmonic spectrum, by frozen waves, found no imaginary mode at its own wavevectors."]}, "run_times": {"this_property": ["Drawing of randomly displaced supercells: 1 s on 4 vCPUs (AMD EPYC).", "r²SCAN+rVV10 single point, 50 runs: from 8 s (20 atoms, 18 k-points) to 33 s (32 atoms, 30 k-points) on 16 vCPUs (AMD EPYC), summing to 11 min.", "r²SCAN+rVV10 single point, 26 runs: from 13 s (16 atoms, 12 k-points) to 28 s (28 atoms, 6 k-points) on 4 vCPUs (AMD EPYC), summing to 8.7 min.", "r²SCAN DFPT permittivity and Born charges with their ground state (4 atoms, 6×6×6 k-mesh, 13×13×13 k-mesh for the density and further k-points of its own for the field's response): 84 s on 4 vCPUs (AMD EPYC).", "phono3py and FourPhonon, phonon Boltzmann transport with three-phonon scattering and randomly sampled four-phonon processes, after a fit of force constants to given forces (4 atoms, 3,375 three-phonon q-points): 99 s on 16 vCPUs (AMD EPYC).", "Together these used 3.9 vCPU-hours."]}}